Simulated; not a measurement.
{"formula": "LiFeW2O8", "space_group": "C2/c", "property": "magnetic ground state among collinear orders", "method": {"name": "r²SCAN+U (U = 2.5 eV on Fe and 3 eV on W)", "program": "dft", "known_error": "On oxides and halides with a U in our tests, it told rightly whether a magnet has a net moment or is an antiferromagnet in 158 of 184, missed measured ordered moments by 0.3 μB on average, and gave an order to 10 of 11 that really have none. Its competing phases and elements may have used one too. Put on one zero, their energies agreed within 0.13 meV per atom in nine of ten, but about one magnetic run in fifty ended in another state."}, "notes": ["The moments are spins alone, and a site's is that within a sphere whose radius is about 0.4 of its atom's shortest bond.", "A label such as O1 counts that element's sites, in the structure's order.", "The values with spin–orbit coupling rest on a further run, with no atom moved and the spins started along c. All the others leave it out.", "In our tests on oxides, the gap in r²SCAN with a U missed measured ones by 0.5 eV on average, and was about as often too wide as too narrow."], "caution": "Some of these results are doubtful; see the notes after them.", "values": {"magnetic_order": "antiferromagnetic", "kind_of_order_is_decided_in_this_method": true, "net_moment_μB_per_formula_unit": 0.0, "site_moments_μB": {"Fe": [4.01, -4.01], "O1": [0.07, -0.07], "O2": [0.05, -0.05], "O3": [0.1, -0.1]}, "with_spin_orbit": {"sizes_of_spin_moments_μB": {"Fe": 4.0}}, "without_it_on_the_same_k_points": {"sizes_of_spin_moments_μB": {"Fe": 4.01}}, "list_of_orders": [{"order": "the ground state's order (spins opposed in half of the Fe–Fe pairs at 4.53 Å, all at 5.57 Å, none at 5.61 Å and half at 7.37 Å)", "energy_meV_per_magnetic_atom": -9.3}, {"order": "spins opposed in half of the Fe–Fe pairs at 4.53 Å, half at 5.57 Å, half at 5.61 Å and all at 7.37 Å", "energy_meV_per_magnetic_atom": -9.1}, {"order": "spins opposed in none of the Fe–Fe pairs at 4.53 Å, all at 5.57 Å, all at 5.61 Å and all at 7.37 Å", "energy_meV_per_magnetic_atom": -8.7}, {"order": "spins opposed in half of the Fe–Fe pairs at 4.53 Å, half at 5.57 Å, half at 5.61 Å and none at 7.37 Å", "energy_meV_per_magnetic_atom": -7.1}, {"order": "spins opposed in all of the Fe–Fe pairs at 4.53 Å, all at 5.57 Å, all at 5.61 Å and none at 7.37 Å", "energy_meV_per_magnetic_atom": -6.5}, {"order": "parallel spins", "energy_meV_per_magnetic_atom": 0}]}, "structure": {"cell": {"a": 9.303, "b": 11.442, "c": 4.901, "beta": 90.59}, "sites": [["Li", "4e", 0, 0.1585, 0.25], ["Fe", "4e", 0, 0.6666, 0.25], ["W", "8f", 0.2469, 0.0915, 0.745], ["O", "8f", 0.1203, 0.3184, 0.088], ["O", "8f", 0.122, 0.1937, 0.6051], ["O", "8f", 0.137, 0.4408, 0.574], ["O", "8f", 0.1456, 0.0485, 0.0558]], "relaxed_in": "r²SCAN+U (U = 2.5 eV on Fe and 3 eV on W)", "starting_structure": "a measured one from the Crystallography Open Database"}, "measured": ["The measured magnetic order is antiferromagnetic, in a cycloidal pattern, at 5 K, by neutron diffraction, on a powder (Liu et al., arXiv:1705.00476, 2017).", "The measured ordered moment of its Fe atoms is 4.2 ± 0.1 μB, the amplitude of a nearly circular cycloid, at 5 K, by neutron diffraction, on a powder (Liu et al., arXiv:1705.00476, 2017).", "A real order can be non-collinear, or repeat over a longer distance than any of the few arrangements that are calculated.", "An ordered moment that is measured by neutrons includes the orbital part, and in an antiferromagnet is lowered by zero-point fluctuations of the spins, while a calculated one is the spin within a sphere."], "ground_state": {"method": "r²SCAN+U", "program": "dft", "energy_above_hull_meV_per_atom": 0}, "notes_on_the_results": {"notes": ["By their coarse meshes of k-points, the list's energies can be several meV off.", "Spins are opposed in half of the Fe–Fe pairs at 4.53 Å and in all at 4.90 Å.", "This is the lowest state found from 11 collinear starts. The list's distances and energies, per Fe, are from rougher runs with fewer k-points, on the structure relaxed from parallel spins. With the full k-points, and relaxed only where that promised a gain, this state lies 9.3 meV per Fe below parallel spins. Relaxing this order promised next to no gain, so its structure is the one to which the parallel start relaxed. The list leaves out further states, from −7.0 up."]}}